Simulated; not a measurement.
{"material": "amorphous SiO₂/largely crystalline HfO₂ with an oxide layer of 75% Dy and 25% Ba", "family": "dipole layers between amorphous silica and largely crystalline hafnia", "design": {"dopant": "Dy", "codopant": "Ba", "share": 25}, "added_cations_1e14_per_cm2": {"Ba": 1.81, "Dy": 5.44}, "method": "Learned potentials made this structure. NEP89 quenched the two films, and PET-MAD relaxed them, and then, with every mass set to 25 u, melted the middle of the stack at 5000 K, held it at 3200 K for 4.5 ps, cooled it to 1400 K in 9 ps and then to 100 K, and relaxed it. r²SCAN in our DFT code at 500 eV (PAW, Γ point, dipole correction) then relaxed it for up to 12 steps, towards 0.12 eV/Å. Atoms tagged 0 stayed where the potentials put them, and those tagged 2 moved as one body. The undoped stacks' and crystalline oxides' values were calculated beforehand in our DFT code, with the same PAW files. A threshold shift is the vacuum step of a blank, which is the same stack with a layer of HfO₂, less this stack's. The learned potential is poor for open 4f shells, so it melted Y in place of Dy, and only the DFT relaxation tells the two apart. There Dy is trivalent, with its 4f electrons held in the core, so their levels are left out of the gap.", "check_against_measurements": "This method missed its check: for six elements, differences between mean shifts were 0.32 V off, where 0.25 was allowed and predicting no change gives 0.44. That supports a large change's direction, and not its size. The other quantities are unchecked. No measured shift was compared for Ba. Measured with Dy alone, in other stacks: about −0.25 V from a 1 nm cap, of which an unknown share reached the interface (Van Elshocht et al., Journal of Vacuum Science and Technology B 27, 209, 2009).", "limits": "There is no silicon channel, gate metal or fixed charge, and the layer was put at the interface by hand. The potentials have no explicit long-range electrostatics. PET-MAD's energies favour large dipoles more than r²SCAN's do, so it probably exaggerates differences between layers. The slab's free faces can set its gap. The melt's height is fixed by an assumed volume for each oxide, which the added thickness mostly repeats.", "note": "This is one small glass. Its step scatters from glass to glass by 0.6 to 1.2 V, depending on the layer, so only the mean of many is a prediction. A state's shares are as our DFT code divides it among the atoms, and another division would give other shares.", "caution": "Some of these results are doubtful; see the notes after them.", "zero_of_the_shifts": "The blank only adds HfO₂ to HfO₂, which should shift nothing, yet its vacuum step lies 0.26 ± 0.05 V from that of the stack with no layer, for an unknown cause. So the zero of these shifts is unsure by about that much, and those from the blank were mostly more negative than the measured ones.", "threshold_shift_of_all_cells_V": {"mean": -0.667, "standard_error": 0.075, "cells": 128, "mean_from_the_stack_with_no_layer": -0.402}, "r2SCAN": {"vacuum_step_hafnia_less_silica_eV": -1.961, "slab_gap_eV": 3.695, "highest_filled_state_shares": {"O": 0.93, "Si": 0.05, "Hf": 0.0, "Ba": 0.02, "Dy": 0.0}, "lowest_empty_state_shares": {"O": 0.4, "Si": 0.0, "Hf": 0.6, "Ba": 0.0, "Dy": 0.0}, "threshold_shift_V": 0.339, "largest_force_left_eV_per_angstrom": 0.388, "dopants": {"Ba": {"effective_coordination_number": 6.34, "oxygen_bond_angstrom": 2.712, "share_of_its_oxygens_on_Si": 0.47, "share_of_its_oxygens_on_Hf": 0.53}, "Dy": {"effective_coordination_number": 5.1, "oxygen_bond_angstrom": 2.253, "share_of_its_oxygens_on_Si": 0.46, "share_of_its_oxygens_on_Hf": 0.61}}, "Si_O_Si_bridges": 41, "oxygens_on_one_Si": 14, "O_O_bonds": 0}, "structure_from_the_learned_potentials": {"cell_angstrom": [10.5, 10.5, 29.0], "elements": "O Si O Si O O O Si Si Si Si O O O O O O O Si O O O O O O O O Si Si O O O Si Si Si Si O O O O O Si O Si Si O O Si O O O Si Si Si O O Si O O O O O O O O O O Si Si O O Si O O O O Hf O Hf O Hf O O O O O O O Hf O O O O Hf O Hf Hf Hf Hf Hf O O O O O O O O Hf Hf O O O O O O O O Hf Hf O O Hf O Hf O O Hf O Hf O Hf O O Hf O Hf O Hf Hf O Hf O O Ba O Dy O O O Dy Dy Dy O Dy O Ba O O O Dy O O", "tags": "1110001101110111100011001101110100101100111100011110000000010000010000011221121111111212211212212211222212111121112221121222222221121121221211221111111111111111111", "positions_angstrom": [[5.901, 8.203, 13.047], [5.845, 4.417, 13.195], [7.113, 5.344, 9.653], [8.991, 2.382, 6.243], [5.299, 9.043, 7.143], [9.316, 6.219, 5.157], [3.394, 2.06, 10.529], [8.483, 1.045, 11.64], [4.609, 7.704, 7.725], [1.155, 3.787, 15.352], [5.882, 4.329, 9.984], [1.592, 0.345, 10.261], [9.418, 9.768, 7.505], [8.697, 9.89, 11.826], [3.869, 6.758, 11.876], [1.841, 6.803, 10.2], [4.446, 4.958, 9.469], [3.86, 3.095, 8.031], [1.38, 1.75, 6.602], [6.755, 5.609, 5.15], [1.738, 4.703, 16.62], [4.34, 7.658, 9.33], [10.026, 8.776, 5.156], [5.055, 3.831, 5.891], [5.714, 4.145, 11.582], [8.326, 1.386, 10.057], [8.08, 2.36, 7.597], [3.288, 7.527, 10.571], [0.832, 5.445, 10.192], [0.727, 4.807, 11.663], [10.437, 7.407, 7.355], [6.248, 2.856, 9.368], [5.292, 5.45, 5.823], [2.692, 6.386, 6.174], [2.758, 1.112, 9.362], [8.342, 5.941, 8.783], [5.141, 5.744, 13.785], [9.86, 5.645, 9.466], [0.071, 2.704, 6.516], [8.96, 0.892, 5.539], [1.797, 4.307, 9.459], [2.006, 10.094, 11.643], [9.757, 1.823, 12.229], [9.835, 8.745, 11.438], [9.948, 10.167, 6.007], [8.339, 5.241, 7.342], [8.464, 3.611, 5.324], [7.313, 1.717, 8.858], [7.011, 1.11, 12.385], [0.727, 9.269, 12.187], [3.137, 9.033, 11.169], [4.161, 2.634, 6.509], [5.199, 0.071, 7.657], [8.218, 5.172, 5.723], [0.951, 0.298, 6.004], [2.693, 2.35, 5.837], [10.4, 7.28, 5.724], [2.547, 5.174, 7.267], [3.906, 0.121, 8.636], [10.144, 8.772, 9.821], [8.208, 7.57, 8.624], [5.4, 6.366, 7.19], [3.919, 6.022, 5.14], [6.625, 0.3, 8.365], [1.715, 1.569, 8.166], [5.103, 3.14, 13.848], [4.995, 1.237, 6.531], [9.597, 8.398, 8.355], [3.162, 4.442, 8.595], [3.12, 7.67, 7.068], [1.366, 6.71, 5.323], [4.66, 7.21, 13.267], [7.396, 4.508, 13.61], [1.753, 9.662, 23.856], [1.754, 6.164, 23.86], [6.812, 9.087, 16.066], [4.048, 4.206, 19.684], [1.751, 2.662, 23.856], [6.648, 9.658, 18.343], [0.069, 6.34, 20.1], [4.293, 0.94, 19.677], [2.396, 9.823, 16.752], [3.139, 2.369, 18.95], [4.924, 6.216, 20.123], [8.354, 2.66, 15.702], [4.158, 4.414, 21.846], [5.162, 0.227, 14.368], [9.408, 4.42, 21.845], [2.904, 7.913, 23.432], [5.401, 9.626, 20.17], [0.056, 9.532, 20.136], [9.411, 7.912, 21.847], [2.341, 7.57, 18.672], [2.9, 0.912, 23.429], [6.679, 0.915, 22.043], [1.057, 6.006, 18.268], [0.318, 9.662, 22.326], [5.569, 6.164, 22.331], [4.0, 8.069, 19.723], [9.152, 7.874, 19.746], [9.405, 0.919, 21.844], [1.433, 4.414, 22.042], [9.444, 9.666, 23.794], [9.442, 2.667, 23.796], [8.213, 0.402, 17.706], [9.446, 6.164, 23.802], [4.897, 4.55, 18.017], [8.006, 9.696, 19.931], [1.384, 9.483, 18.346], [9.007, 4.262, 19.804], [6.683, 4.415, 22.04], [7.24, 5.003, 16.721], [0.058, 2.651, 20.198], [7.96, 5.999, 19.791], [4.154, 0.914, 21.846], [7.005, 6.164, 23.859], [4.195, 9.665, 23.804], [8.084, 2.56, 19.477], [8.438, 4.779, 15.217], [8.15, 0.914, 23.428], [5.248, 0.562, 17.929], [4.195, 6.162, 23.799], [8.154, 7.913, 23.43], [1.438, 7.913, 22.04], [2.901, 4.412, 23.43], [7.002, 2.666, 23.857], [6.685, 7.912, 22.042], [5.565, 2.665, 22.33], [7.004, 9.663, 23.857], [9.198, 0.882, 19.671], [2.169, 4.796, 19.304], [5.566, 9.663, 22.331], [7.826, 7.922, 18.123], [5.114, 8.148, 18.033], [0.315, 2.664, 22.327], [2.003, 3.42, 14.045], [8.152, 4.414, 23.43], [1.429, 0.913, 22.04], [9.472, 1.212, 16.291], [0.317, 6.165, 22.33], [5.296, 2.642, 20.268], [8.733, 8.404, 16.338], [4.16, 7.92, 21.849], [4.192, 2.664, 23.798], [5.727, 2.744, 16.393], [9.511, 7.364, 12.091], [1.245, 2.676, 12.118], [10.354, 7.995, 17.84], [8.921, 6.854, 15.262], [9.268, 10.032, 15.221], [1.205, 2.884, 18.274], [4.293, 9.316, 15.804], [6.342, 6.164, 18.232], [10.378, 4.611, 14.808], [4.713, 1.482, 12.574], [3.631, 7.82, 14.374], [0.945, 6.677, 13.485], [0.668, 2.394, 16.12], [10.082, 4.549, 18.161], [0.17, 0.8, 18.138], [7.076, 9.771, 13.77], [2.537, 0.694, 12.695], [2.876, 9.913, 19.648]]}, "structure_after_r2SCAN": {"cell_angstrom": [10.5, 10.5, 29.0], "elements": "O Si O Si O O O Si Si Si Si O O O O O O O Si O O O O O O O O Si Si O O O Si Si Si Si O O O O O Si O Si Si O O Si O O O Si Si Si O O Si O O O O O O O O O O Si Si O O Si O O O O Hf O Hf O Hf O O O O O O O Hf O O O O Hf O Hf Hf Hf Hf Hf O O O O O O O O Hf Hf O O O O O O O O Hf Hf O O Hf O Hf O O Hf O Hf O Hf O O Hf O Hf O Hf Hf O Hf O O Ba O Dy O O O Dy Dy Dy O Dy O Ba O O O Dy O O", "tags": "1110001101110111100011001101110100101100111100011110000000010000010000011221121111111212211212212211222212111121112221121222222221121121221211221111111111111111111", "positions_angstrom": [[5.756, 8.166, 12.558], [6.168, 4.293, 13.115], [7.119, 5.323, 9.661], [8.991, 2.382, 6.243], [5.299, 9.043, 7.143], [9.316, 6.219, 5.157], [3.262, 2.083, 10.51], [8.509, 1.067, 11.562], [4.609, 7.704, 7.725], [1.683, 3.274, 14.743], [5.89, 4.292, 9.959], [1.648, 0.199, 10.209], [9.418, 9.768, 7.505], [8.681, 9.892, 11.665], [3.874, 6.444, 11.719], [1.859, 6.716, 10.059], [4.444, 4.942, 9.478], [3.86, 3.095, 8.031], [1.38, 1.75, 6.602], [6.755, 5.609, 5.15], [2.03, 4.31, 15.975], [4.379, 7.635, 9.32], [10.026, 8.776, 5.156], [5.055, 3.831, 5.891], [5.75, 3.988, 11.55], [8.362, 1.454, 9.997], [8.08, 2.36, 7.597], [3.307, 7.374, 10.508], [0.825, 5.402, 10.082], [0.696, 4.791, 11.549], [10.437, 7.407, 7.355], [6.21, 2.842, 9.291], [5.292, 5.45, 5.823], [2.692, 6.386, 6.174], [2.744, 1.07, 9.339], [8.342, 5.941, 8.783], [5.607, 5.736, 13.576], [9.854, 5.627, 9.417], [0.071, 2.704, 6.516], [8.96, 0.892, 5.539], [1.771, 4.218, 9.406], [2.023, 9.946, 11.604], [9.856, 1.73, 12.116], [9.806, 8.71, 11.416], [9.948, 10.167, 6.007], [8.339, 5.241, 7.342], [8.464, 3.611, 5.324], [7.303, 1.72, 8.833], [7.069, 1.146, 12.326], [0.707, 9.182, 12.141], [3.098, 8.805, 11.218], [4.161, 2.634, 6.509], [5.199, 0.071, 7.657], [8.218, 5.172, 5.723], [0.951, 0.298, 6.004], [2.693, 2.35, 5.837], [10.4, 7.28, 5.724], [2.547, 5.174, 7.267], [3.906, 0.121, 8.636], [10.18, 8.689, 9.816], [8.208, 7.57, 8.624], [5.4, 6.366, 7.19], [3.919, 6.022, 5.14], [6.625, 0.3, 8.365], [1.715, 1.569, 8.166], [5.468, 3.125, 13.955], [4.995, 1.237, 6.531], [9.597, 8.398, 8.355], [3.162, 4.442, 8.595], [3.12, 7.67, 7.068], [1.366, 6.71, 5.323], [4.759, 6.997, 13.004], [7.768, 4.271, 13.319], [1.887, 9.107, 23.147], [1.888, 5.609, 23.151], [7.093, 8.632, 15.413], [4.272, 3.657, 18.971], [1.885, 2.106, 23.147], [6.886, 9.111, 17.606], [0.225, 5.766, 19.398], [4.471, 0.375, 19.007], [2.337, 9.463, 16.12], [3.338, 1.828, 18.321], [5.144, 5.666, 19.405], [8.902, 2.05, 15.142], [4.292, 3.859, 21.138], [5.218, 0.126, 14.142], [9.541, 3.865, 21.136], [3.038, 7.358, 22.723], [5.595, 9.066, 19.478], [0.212, 9.022, 19.474], [9.545, 7.357, 21.138], [2.544, 7.064, 17.969], [3.034, 0.357, 22.72], [6.813, 0.36, 21.334], [1.283, 5.49, 17.587], [0.452, 9.107, 21.618], [5.702, 5.609, 21.622], [4.222, 7.517, 19.007], [9.295, 7.31, 19.056], [9.538, 0.364, 21.135], [1.567, 3.859, 21.333], [9.578, 9.111, 23.086], [9.576, 2.112, 23.087], [8.476, -0.122, 16.995], [9.58, 5.609, 23.093], [5.158, 3.963, 17.32], [8.185, 9.155, 19.218], [1.525, 8.938, 17.776], [9.171, 3.762, 19.036], [6.817, 3.86, 21.332], [7.806, 4.342, 16.371], [0.18, 2.137, 19.502], [8.114, 5.492, 19.12], [4.288, 0.358, 21.137], [7.139, 5.608, 23.15], [4.329, 9.11, 23.095], [8.238, 2.054, 18.719], [8.992, 4.132, 14.804], [8.284, 0.359, 22.719], [5.37, -0.077, 17.238], [4.329, 5.606, 23.091], [8.288, 7.358, 22.722], [1.572, 7.358, 21.331], [3.034, 3.856, 22.721], [7.136, 2.111, 23.148], [6.819, 7.357, 21.333], [5.698, 2.11, 21.621], [7.138, 9.108, 23.148], [9.349, 0.378, 18.966], [2.398, 4.285, 18.633], [5.7, 9.108, 21.622], [8.008, 7.366, 17.418], [5.305, 7.627, 17.318], [0.449, 2.109, 21.618], [2.721, 2.996, 13.528], [8.286, 3.859, 22.721], [1.563, 0.358, 21.331], [10.025, 0.581, 15.631], [0.451, 5.61, 21.622], [5.508, 2.069, 19.556], [8.993, 7.825, 15.667], [4.294, 7.364, 21.14], [4.326, 2.108, 23.09], [6.42, 2.064, 16.095], [9.372, 7.398, 12.155], [1.277, 2.66, 11.788], [10.527, 7.494, 17.234], [9.542, 6.143, 14.936], [9.752, 9.384, 14.682], [1.428, 2.382, 17.663], [4.319, 9.107, 15.404], [6.531, 5.615, 17.482], [10.869, 3.862, 13.999], [4.508, 1.66, 12.679], [3.713, 7.474, 14.144], [1.109, 6.598, 13.293], [1.22, 1.855, 15.486], [10.34, 4.005, 17.428], [0.399, 0.325, 17.54], [7.037, 9.59, 13.326], [2.563, 0.51, 12.655], [3.075, 9.351, 19.0]]}, "notes_on_the_results": {"known_limit": "Where our DFT code holds a lanthanide's 4f shell in the core, it uses pslibrary's PAW files with an added f projector. That projector was set by agreement with VASP, so a repeat in VASP isn't wholly independent. "}, "run_times": ["melt and quench of 2 cells with the learned potential PET-MAD, 64 runs (163 atoms): 2,041 to 4,757 s each on 4 vCPUs (AMD EPYC, Intel Xeon).", "r²SCAN relaxation in our DFT code, 128 runs (163 atoms): 119 to 1,450 s each on 16 vCPUs (AMD EPYC, Intel Xeon).", "HSE06 single point in our DFT code, 4 runs (163 atoms): 458 to 1,595 s each on 16 vCPUs (AMD EPYC, Intel Xeon)."]}